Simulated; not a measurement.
{"series": "Ions by the loss of Me from MCp2Me2, in the gas", "what_changes": "the central atom, M", "about": "These values are gathered from the members' own records, and the series may have further members that aren't given here. A pair of members is compared in the methods that have both. The methods disagree on it if two put it in opposite orders, each by more than any stated margin, and it's otherwise too close to tell if one is within that margin. Signs are counted likewise. A percentage is null where the mean size is within the margin. Agreement between methods doesn't show that they're right.", "quantities": [{"quantity": "the threshold at 0 K of dissociative attachment, with the electron on what is lost, in eV", "methods_and_checks": ["A threshold is the least energy that an electron has to bring for the parts at rest, with no barrier or resonance calculated, and a negative one means that the step gives out energy. Single points in PySCF, in a triple-zeta basis with diffuse functions (quadruple zeta for CCSD(T)), on ωB97X-D3(BJ) structures, with a shared spin–orbit shift and, unless the value is vertical, zero-point energy. A member may never have been made. Each ion has the lowest form that any start reached. Other isomers weren't searched for, and may lie lower. Thresholds of attachment aren't checked against measurements."], "members": [{"member": "e⁻ + TiCp2Me2 → TiCp2Me + CH3⁻", "ωB97M-V": 1.59, "PBE0-D3(BJ)": 1.71, "r²SCAN-D4": 1.81, "B2GP-PLYP-D3(BJ)": 2.01}, {"member": "e⁻ + ZrCp2Me2 → ZrCp2Me + CH3⁻", "ωB97M-V": 2.58, "PBE0-D3(BJ)": 2.6, "r²SCAN-D4": 2.55, "B2GP-PLYP-D3(BJ)": 2.68}, {"member": "e⁻ + HfCp2Me2 → HfCp2Me + CH3⁻", "ωB97M-V": 2.9, "PBE0-D3(BJ)": 2.87, "r²SCAN-D4": 2.81, "B2GP-PLYP-D3(BJ)": 2.96}, {"member": "e⁻ + MoCp2Me2 → MoCp2Me + CH3⁻", "ωB97M-V": 1.76, "PBE0-D3(BJ)": 1.86, "r²SCAN-D4": 1.82, "B2GP-PLYP-D3(BJ)": 2.05}], "agreement": {"margin": 0.05, "all methods": {"on_each_member's_sign": {"agree": 4, "disagree": 0}, "on_each_pair's_order": {"agree": 5, "disagree": 0, "too_close_to_tell": 1}}, "PBE0-D3(BJ) against ωB97M-V": {"on_each_member's_sign": {"agree": 4, "disagree": 0}, "on_each_pair's_order": {"agree": 6, "disagree": 0}, "mean_difference": 0.0525, "mean_absolute_difference_as_percent_of_the_mean_size": 3.1, "mean_absolute_difference_in_changes_between_members_as_percent_of_their_mean_size": 11.2}, "r²SCAN-D4 against ωB97M-V": {"on_each_member's_sign": {"agree": 4, "disagree": 0}, "on_each_pair's_order": {"agree": 5, "disagree": 0, "too_close_to_tell": 1}, "mean_difference": 0.04, "mean_absolute_difference_as_percent_of_the_mean_size": 4.5, "mean_absolute_difference_in_changes_between_members_as_percent_of_their_mean_size": 21.5}, "B2GP-PLYP-D3(BJ) against ωB97M-V": {"on_each_member's_sign": {"agree": 4, "disagree": 0}, "on_each_pair's_order": {"agree": 5, "disagree": 0, "too_close_to_tell": 1}, "mean_difference": 0.217, "mean_absolute_difference_as_percent_of_the_mean_size": 9.9, "mean_absolute_difference_in_changes_between_members_as_percent_of_their_mean_size": 26.7}}}, {"quantity": "the threshold at 0 K of dissociative ionisation, in eV", "methods_and_checks": ["A threshold is the least energy that an electron has to bring for the parts at rest, with no barrier or resonance calculated, and a negative one means that the step gives out energy. Single points in PySCF, in a triple-zeta basis with diffuse functions (quadruple zeta for CCSD(T)), on ωB97X-D3(BJ) structures, with a shared spin–orbit shift and, unless the value is vertical, zero-point energy. A member may never have been made. Each ion has the lowest form that any start reached. Other isomers weren't searched for, and may lie lower. The check that follows covers only the members that are marked as within it. On 16 measured thresholds of dissociative ionisation (of halomethanes, three hydrides and three carbonyls), ωB97M-V is off by a mean of 0.25 eV (2.1%), which passes the limit of 3% that was set beforehand, as do its trends."], "members": [{"member": "e⁻ + TiCp2Me2 → TiCp2Me⁺ + CH3 + 2 e⁻", "ωB97M-V": 8.02, "PBE0-D3(BJ)": 7.89, "r²SCAN-D4": 7.85, "B2GP-PLYP-D3(BJ)": 7.92}, {"member": "e⁻ + ZrCp2Me2 → ZrCp2Me⁺ + CH3 + 2 e⁻", "ωB97M-V": 8.35, "PBE0-D3(BJ)": 8.21, "r²SCAN-D4": 8.17, "B2GP-PLYP-D3(BJ)": 8.29}, {"member": "e⁻ + HfCp2Me2 → HfCp2Me⁺ + CH3 + 2 e⁻", "ωB97M-V": 8.51, "PBE0-D3(BJ)": 8.39, "r²SCAN-D4": 8.37, "B2GP-PLYP-D3(BJ)": 8.47}, {"member": "e⁻ + MoCp2Me2 → MoCp2Me⁺ + CH3 + 2 e⁻", "note": "The methods disagree on the spin of MoCp2Me⁺: the singlet is lower in B2GP-PLYP-D3(BJ), by up to 0.06 eV. The relaxed MoCp2Me⁺ is taken as the triplet in every method.", "ωB97M-V": 7.67, "PBE0-D3(BJ)": 7.55, "r²SCAN-D4": 7.46, "B2GP-PLYP-D3(BJ)": 7.87}], "agreement": {"margin": 0.05, "all methods": {"on_each_member's_sign": {"agree": 4, "disagree": 0}, "on_each_pair's_order": {"agree": 5, "disagree": 0, "too_close_to_tell": 1}}, "PBE0-D3(BJ) against ωB97M-V": {"on_each_member's_sign": {"agree": 4, "disagree": 0}, "on_each_pair's_order": {"agree": 6, "disagree": 0}, "mean_difference": -0.127, "mean_absolute_difference_as_percent_of_the_mean_size": 1.6, "mean_absolute_difference_in_changes_between_members_as_percent_of_their_mean_size": 2.5}, "r²SCAN-D4 against ωB97M-V": {"on_each_member's_sign": {"agree": 4, "disagree": 0}, "on_each_pair's_order": {"agree": 6, "disagree": 0}, "mean_difference": -0.175, "mean_absolute_difference_as_percent_of_the_mean_size": 2.2, "mean_absolute_difference_in_changes_between_members_as_percent_of_their_mean_size": 7.7}, "B2GP-PLYP-D3(BJ) against ωB97M-V": {"on_each_member's_sign": {"agree": 4, "disagree": 0}, "on_each_pair's_order": {"agree": 5, "disagree": 0, "too_close_to_tell": 1}, "mean_difference": 0.0, "mean_absolute_difference_as_percent_of_the_mean_size": 1.2, "mean_absolute_difference_in_changes_between_members_as_percent_of_their_mean_size": 32.3}}}, {"quantity": "the threshold at 0 K of dissociative attachment, with the electron on what remains, in eV", "methods_and_checks": ["A threshold is the least energy that an electron has to bring for the parts at rest, with no barrier or resonance calculated, and a negative one means that the step gives out energy. Single points in PySCF, in a triple-zeta basis with diffuse functions (quadruple zeta for CCSD(T)), on ωB97X-D3(BJ) structures, with a shared spin–orbit shift and, unless the value is vertical, zero-point energy. A member may never have been made. Each ion has the lowest form that any start reached. Other isomers weren't searched for, and may lie lower. Thresholds of attachment aren't checked against measurements."], "members": [{"member": "e⁻ + TiCp2Me2 → TiCp2Me⁻ + CH3", "ωB97M-V": 1.27, "PBE0-D3(BJ)": 1.28, "r²SCAN-D4": 1.28, "B2GP-PLYP-D3(BJ)": 1.77}, {"member": "e⁻ + ZrCp2Me2 → ZrCp2Me⁻ + CH3", "note": "The methods disagree on the spin of ZrCp2Me⁻: the triplet is lower in PBE0-D3(BJ) and r²SCAN-D4, by up to 0.10 eV. The relaxed ZrCp2Me⁻ is taken as the singlet in every method.", "ωB97M-V": 2.46, "PBE0-D3(BJ)": 2.37, "r²SCAN-D4": 2.23, "B2GP-PLYP-D3(BJ)": 2.37}, {"member": "e⁻ + HfCp2Me2 → HfCp2Me⁻ + CH3", "ωB97M-V": 2.86, "PBE0-D3(BJ)": 2.68, "r²SCAN-D4": 2.52, "B2GP-PLYP-D3(BJ)": 2.69}, {"member": "e⁻ + MoCp2Me2 → MoCp2Me⁻ + CH3", "ωB97M-V": 1.16, "PBE0-D3(BJ)": 1.12, "r²SCAN-D4": 1.0, "B2GP-PLYP-D3(BJ)": 1.12}], "agreement": {"margin": 0.05, "all methods": {"on_each_member's_sign": {"agree": 4, "disagree": 0}, "on_each_pair's_order": {"agree": 6, "disagree": 0}}, "PBE0-D3(BJ) against ωB97M-V": {"on_each_member's_sign": {"agree": 4, "disagree": 0}, "on_each_pair's_order": {"agree": 6, "disagree": 0}, "mean_difference": -0.075, "mean_absolute_difference_as_percent_of_the_mean_size": 4.1, "mean_absolute_difference_in_changes_between_members_as_percent_of_their_mean_size": 9.9}, "r²SCAN-D4 against ωB97M-V": {"on_each_member's_sign": {"agree": 4, "disagree": 0}, "on_each_pair's_order": {"agree": 6, "disagree": 0}, "mean_difference": -0.18, "mean_absolute_difference_as_percent_of_the_mean_size": 9.5, "mean_absolute_difference_in_changes_between_members_as_percent_of_their_mean_size": 17.8}, "B2GP-PLYP-D3(BJ) against ωB97M-V": {"on_each_member's_sign": {"agree": 4, "disagree": 0}, "on_each_pair's_order": {"agree": 6, "disagree": 0}, "mean_difference": 0.05, "mean_absolute_difference_as_percent_of_the_mean_size": 10.3, "mean_absolute_difference_in_changes_between_members_as_percent_of_their_mean_size": 32.8}}}]}